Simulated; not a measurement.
{"fragment": "MoO(C6H6)", "formula": "MoC6H6O", "covered_by": "O*, 12 in the cell, or 10.7 a nm²", "abbreviations": {"C6H6": "benzene, C6H6"}, "face": "Mo(110)", "about": "Part of a network of reactions for the thermal atomic layer deposition of Mo on itself. The slab was cut from the crystal at rev-vdW-DF2's lattice (a = 3.149 Å), and is 6.7 Å thick, with its lowest 50% of atoms held. In rev-vdW-DF2's tests of this slab with Cl, CO and an adatom, a finer k-mesh than the energies' moved an energy of adsorption by up to 0.03 eV (1.5%), a wider cell (where the site was the same) by 0.02 eV (0.8%), and more held layers by 0.02 eV (0.9%), where the percentages are of those energies' mean size. ", "method": "Plane-wave PAW DFT in our DFT code. rev-vdW-DF2 made the structures and vibrations, from starts that learned potentials proposed, and r²SCAN+rVV10, optB88-vdW and RPBE are single points on those structures. optB88-vdW is close kin to rev-vdW-DF2, so their agreement shows little. RPBE has no dispersion, so it binds large fragments too weakly, to the slab and to each other. A star marks what is adsorbed. Energies are electronic, with no zero-point energy unless they say so. PET-MAD ran with D3 dispersion. The slab is Mo64, with its lowest 32 atoms held, in a cell of 1.12 nm² by 25 Å, with a dipole correction. Its k-mesh is 2×2 shifted for structures and 3×3 for energies, which are extrapolated from a Gaussian smearing of 0.2 eV. Each energy had a search for lower electronic states. rev-vdW-DF2's also tested for a magnet, and the other methods have spin only where it found one. In a bond or a structure the slab's atoms are marked (s) and the layer's (l), and z is from the slab's highest atom under the layer alone. Atoms count as bonded within 1.22 times the sum of their covalent radii plus 0.1 Å, and hollows of different stacking aren't told apart. Wavenumbers are with the slab held still, so by the reduced mass the stretch of a bond to one of its atoms is too low, by up to about half where that atom is much the lighter. The layer is held still too, so the stretch of a heavy atom's bond to one of its light atoms can be several times too low. The layer's copies are spectators, and whatever the equation names is added to them. Every structure has that same count, which stay whole on the slab but are arranged anew, and its energy is taken against the layer alone, as its own search arranged it, which needn't be the lowest way. What is added can squeeze the spectators into the rest of a small cell, which can cost more than on a wide face at this coverage. Only a metal atom that is added, bare or in a complex, may bond to spectators, and not if one of its ligands is their like. Any other bond to one counts as another species, and so as another step. Whether such a layer would form, or last at a process's temperature, isn't tested here.", "the_layer_alone_in_rev-vdW-DF2": {"copies_by_their_bonds": {"O to 3 Mo": 11, "O to 4 Mo": 1}}, "known_errors": ["Against 9 binding energies of H, O and small molecules on Ru, Rh and Ir, derived from measurements, the mean absolute error was 0.33 eV (29% of the mean size) in rev-vdW-DF2, 0.49 (43%) in r²SCAN+rVV10, 0.33 (29%) in optB88-vdW and 0.29 (25%) in RPBE. In rev-vdW-DF2, all of them were too strong. RPBE's error is mostly that of NH₃ and two alkanes, which it binds too weakly or not at all. In rev-vdW-DF2, 7 differences between them of over 0.2 eV (0.61 on average) were 25% off, and 100% had the right sign. So rev-vdW-DF2 missed our pass mark (0.2 eV and 25%, with differences under 50% off and 85% right in sign). Trends between faces are barely tested. No measured case had a halogen, a precursor or a large ligand, or was on Mo or a compound.", "In all 26 whole reactions that were checked against tabulated enthalpies (of metal halides, carbonyls and RuO₄), all four methods put the way from the gaseous precursor to the film too far uphill, by a mean 1.6 to 1.9 eV a molecule (47% to 57% of the mean size). Their spread doesn't show this error, and how it's shared among the steps is unknown.", "That check is of clean faces. Among spectators only two values were checked, water's binding among O on Ru and CO's barrier to burning among O on Rh (with 0.44 of a layer, against the measured 0.5), and the mean absolute error was 0.18 eV (20% of the mean size) in rev-vdW-DF2, 0.33 (37%) in r²SCAN+rVV10, 0.18 (21%) in optB88-vdW and 0.27 (30%) in RPBE. These are too few for a pass.", "A lower arrangement may exist. A fragment that is no step's reactant has seldom had such a start.", "Of 161 random states and tops on covered faces, a search twice as long from another seed found one lower by over 0.1 eV for 29 (18%), by 1.12 eV at most, and only a higher one for 25. It found one for 1 of the 2 that had none.", "In 14 random cases with no spin in the narrower cells, VASP's r²SCAN+rVV10 gave the saddles' heights over their two ends within 0.008 eV of this program's on average (1.0% of their mean size), and 0.04 eV at worst."], "search": "The learned potential PET-MAD relaxed 72 starts, and then 32 changes to the lowest. One more had DFT's state on the clean face, held while the spectators settled. Some were set aside, as it bonded to a spectator (41 starts); two spectators came within bonding distance (1 start); it broke up (1 start). Another learned potential relaxed the lowest again. DFT relaxed 6 of the proposed structures.", "reaction": "Mo(solid) + 6 CH4(g) + H2O(g) → MoO(C6H6)* + 10 H2(g)", "its_energy_eV": {"covered": {"rev-vdW-DF2": 4.44, "r²SCAN+rVV10": 5.08, "optB88-vdW": 4.28, "RPBE": 6.82, "range": "2.54 eV, 49% of their mean size (0.80 eV without RPBE)", "signs": "agree"}, "clean": {"rev-vdW-DF2": 3.29, "r²SCAN+rVV10": 3.85, "optB88-vdW": 3.31, "RPBE": 6.02}}, "rise_from_the_clean_face_eV": {"rev-vdW-DF2": 1.15, "r²SCAN+rVV10": 1.23, "optB88-vdW": 0.98, "RPBE": 0.8, "range": "0.43 eV, 41% of their mean size (0.25 eV without RPBE)", "signs": "agree"}, "in_rev-vdW-DF2": {"bonded": "Mo to 4 Mo; O to 3 Mo", "bonded_on_the_clean_face": "Mo to 4 Mo; C to 2 Mo (×3); C to 1 Mo (×3); O to 3 Mo", "bonds_to_the_slab_Å": {"Mo1–Mo(s)": [2.58, 2.63, 2.88, 2.96], "O14–Mo(s)": [2.06, 2.11, 2.21]}, "own_bonds_Å": {"Mo1–C2": 2.33, "Mo1–C4": 2.32, "C2–C4": 1.43, "Mo1–C6": 2.39, "C4–C6": 1.42, "Mo1–C8": 2.36, "C6–C8": 1.41, "Mo1–C10": 2.33, "C8–C10": 1.43, "Mo1–C12": 2.37, "C2–C12": 1.41, "C10–C12": 1.42, "Mo1–O14": 2.05}, "bader_charge_e": -0.3, "bader_charges_e": {"Mo1": 0.81, "C2": -0.11, "C4": -0.12, "C6": -0.08, "C8": -0.1, "C10": -0.11, "C12": -0.08, "O14": -1.07}, "work_function_eV": {"the_layer_alone": 5.94, "with_it": 4.72}, "wavenumbers_cm-1": "47 81 90 117 144 159 283 315 316 381 404 414 458 535 586 588 621 766 847 865 907 939 961 964 992 995 1005 1125 1133 1140 1314 1352 1422 1425 1467 1484 3095 3106 3107 3114 3116 3132", "to_the_nearest_spectators_Å": ["O14–O(l) 2.75", "O14–O(l) 2.86", "H9–O(l) 2.89"], "structure_Å": "Mo1 0.00 0.00 1.89; C2 -0.11 0.89 4.05; H3 0.12 1.93 4.28; C4 -1.43 0.52 3.64; H5 -2.23 1.26 3.60; C6 -1.71 -0.83 3.34; H7 -2.71 -1.12 3.04; C8 -0.67 -1.78 3.28; H9 -0.89 -2.81 2.99; C10 0.66 -1.40 3.63; H11 1.48 -2.12 3.56; C12 0.91 -0.08 4.08; H13 1.93 0.23 4.30; O14 1.88 0.39 1.17; Mo(s) -1.08 -1.40 -0.06; Mo(s) -1.96 1.13 -0.02; Mo(s) 1.62 -1.24 -0.14; Mo(s) 0.68 1.39 -0.17; Mo(s) 3.47 1.28 -0.08; O(l) 2.87 -2.17 1.11; O(l) 4.75 0.33 1.14; O(l) -1.58 -4.85 1.06"}, "notes": ["MoO(C6H6)* is bound differently on the clean face (Mo to 4 Mo; C to 2 Mo (×3); C to 1 Mo (×3); O to 3 Mo), so the two faces' values are of unlike states."], "doubts": ["Some of these results are doubtful; see the notes after them."], "notes_on_the_results": {"doubts": ["MoO(C6H6)* on the clean face has a ring that lies on the slab, and holds its Mo by only one carbon, so it's well on the way to splitting."]}, "run_times": ["a search for a fragment's layers with the learned potential PET-MAD (89 atoms): 1,288 s on 16 vCPUs (AMD EPYC).", "anneals by molecular dynamics, and relaxations with a learned potential, and not DFT (76 atoms): 125 s on one shared H100.", "relaxations with a learned potential, and not DFT, 2 runs (76 to 90 atoms): 2 s each on one shared H100.", "rev-vdW-DF2 relaxation of a slab in our DFT code, 11 runs (76 to 90 atoms): 40 to 1,273 s each on 16 vCPUs (AMD EPYC, Intel Xeon).", "rev-vdW-DF2 single point on a slab in our DFT code, with a search for lower electronic states, 4 runs (76 to 90 atoms): 20 to 1,059 s each on 16 vCPUs (AMD EPYC, Intel Xeon).", "a search for a fragment's poses with the learned potential PET-MAD (78 atoms): 814 s on 16 vCPUs (AMD EPYC).", "a search for a fragment's poses among spectators with the learned potential PET-MAD (90 atoms): 499 s on 16 vCPUs (Intel Xeon).", "a search for spectators' places around a held fragment with the learned potential PET-MAD (90 atoms): 213 s on 16 vCPUs (Intel Xeon).", "r²SCAN+rVV10 single point on a slab in our DFT code, with a search for lower electronic states, 2 runs (76 to 90 atoms): 150 to 344 s each on 16 vCPUs (AMD EPYC).", "optB88-vdW single point on a slab in our DFT code, with a search for lower electronic states, 2 runs (76 to 90 atoms): 68 to 77 s each on 16 vCPUs (AMD EPYC).", "RPBE single point on a slab in our DFT code, with a search for lower electronic states, 2 runs (76 to 90 atoms): 35 to 65 s each on 16 vCPUs (AMD EPYC).", "rev-vdW-DF2 force constants of an adsorbate by finite differences in our DFT code, 3 runs (90 atoms): 454 to 1,072 s each on 16 vCPUs (AMD EPYC, Intel Xeon)."]}